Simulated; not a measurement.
{"formula": "Nd10Au3As8O10", "space_group": "I4/m", "property": "surface energy and work function", "of": {"face": "(0 0 1)", "terminations": ["Au3As8, with Nd at 2.37 Å beneath it as cut", "Nd, with 4 Nd at 0.20 Å beneath it as cut"]}, "method": {"name": "r²SCAN on a slab", "program": "our DFT code", "known_error": "In our r²SCAN tests, work functions were 0.2 eV too low on average and up to 0.7 (37 faces of 16 crystals), and five elements' mean surface energies within 21% of measurement; compounds' are untested."}, "notes": ["The surface stress is rough: in our test on one face of a metal, it went from 0.8 to 1.9 N/m with the mesh and the thickness.", "The cut breaks 18.8 Nd–As (3.15 to 3.35 Å) and 4.7 Nd–Au (3.32 Å) bonds per nm², for the two new faces together.", "The slab's two sides differ, so its energy and stress are their means, and any pair of numbers is in the order of the terminations.", "The slab is bare and stoichiometric. A learned potential (PET-OMat) chose its cut and starting positions, from which r²SCAN relaxed it, with its middle held. A reconstruction may have been missed, and no other thickness was tried.", "The values leave out spin–orbit coupling.", "The remaining notes are on the crystal's structure and ground state.", "Nd is calculated as trivalent, with its 4f electrons held in the core, so their moment and levels are left out. Its PAW file is pslibrary's, regenerated with an added f projector that was set by agreement with VASP.", "The ground state's values with spin–orbit coupling are our DFT code's without it, plus the changes that VASP finds in r²SCAN, since our DFT code can't add it with our PAW files that hold 4f electrons in the core."], "structure": {"cell": {"a": 9.225, "c": 14.69}, "sites": [["Nd", "4e", 0, 0, 0.3388], ["Nd", "16i", 0.099, 0.2945, 0.1751], ["Au", "2a", 0, 0, 0], ["Au", "4c", 0, 0.5, 0], ["As", "8h", 0.1284, 0.7523, 0], ["As", "8h", 0.2633, 0.4042, 0], ["O", "4d", 0, 0.5, 0.25], ["O", "16i", 0.1007, 0.803, 0.2549]], "relaxed_in": "r²SCAN", "starting_structure": "a calculated one from the Materials Project", "slab": {"atoms": 62, "thickness_A": 14.7, "surface_cell": {"a": 9.23, "b": 9.23, "gamma": 90.0}}}, "values": {"mean_surface_energy_J_per_m2": 1.38, "work_function_eV": [5.26, 3.81], "mean_tensile_surface_stress_averaged_over_directions_N_per_m": 0.6, "outer_atoms_move_out_from_slab_middle_A": [{"Au": {"least": -0.34, "greatest": -0.1}, "As": {"least": 0.02, "greatest": 0.21}}, {"Nd": -0.17}]}, "ground_state": {"method": "r²SCAN", "program": "our DFT code", "energy_above_hull_meV_per_atom": 0, "magnetic_order_without_4f_moments": "none"}, "notes_on_the_results": {"notes": ["Another cut of this face gives 1.25 J/m², as the mean of its two sides."]}, "run_times": {"this_property": ["The learned potential PET-OMat, first guess at the structure, which DFT may not use (31 atoms): 7 s on 4 vCPUs (AMD EPYC).", "The learned potential PET-OMat, screening and relaxations of candidate slabs, 4 runs: from 1.9 min (at most 112 atoms, 1 face) to 5.1 min (at most 178 atoms, 7 faces) on 16 vCPUs, summing to 13 min.", "Our DFT code, r²SCAN relaxation in a fixed cell, 6 runs (cell with vacuum): from 92 s (62 atoms, 16 k-points, 6 steps) to 28 min (124 atoms, 8 k-points, 9 steps) on 16 vCPUs, summing to 56 min.", "Our DFT code, r²SCAN single point, 9 runs: from 2.0 min (31 atoms, 324 k-points) to 16 min (124 atoms, 18 k-points, cell with vacuum) on 16 vCPUs, summing to 63 min.", "Together these used 35 vCPU-hours.", "These runs were for 6 cuts of its faces together."]}}